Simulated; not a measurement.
{"formula": "Pd3Ga2Al8", "space_group": "Cmmm", "property": "orbital make-up of the electronic states", "method": {"name": "r²SCAN, with Löwdin's projections of the states", "program": "our DFT code", "known_error": "In our tests on 61 crystals, our DFT code and VASP agreed within 0.05 eV on a centre and 1 point on a share nine times in ten, but another choice of orbitals often changes a share by 10 to 60% of itself, and typically moves a centre by 0.1 eV, or by 0.3 for an early metal's d and 0.7 for a metal's p."}, "notes": ["Our DFT code projects the states on free atoms' orbitals, made orthogonal by Löwdin's method, and our own script averages over energy, so counts and shares are approximate.", "A shell's centre is the mean energy of the middle 80% of its filled states, over all its element's atoms, and its marks are the means around their 10% and 90% points. Its count includes its share of the bonds, so a formally empty shell has one too.", "Energies are from the Fermi level, and states are counted down to −12 eV, or −17 for Ga 4s, Ga 4p and Al 3p. A shell may have gaps between its marks, so its centre is a mean and needn't be a level. Weight in a distant band can pull a mark far out, and the centre too.", "Densities of states are of both spins, and are converged to about 5%, except beside narrow peaks and in dips. Those at the Fermi level are averaged over about 0.1 eV, so beside a steep edge they take in its tail.", "The rest of the states lies in shells that aren't named, such as most elements' outer s, or in no orbital, as between the atoms. Most metals' empty p shells aren't projected on, so their neighbours' counts and shares take in part of that weight."], "values": {"filled_shells": {"Pd 4d": {"electrons_per_atom": 9.3, "centre_eV": -4.71, "lower_mark_eV": -6.4, "upper_mark_eV": -2.9}, "Ga 4s": {"electrons_per_atom": 1.0, "centre_eV": -7.66, "lower_mark_eV": -10.7, "upper_mark_eV": -2.6}, "Ga 4p": {"electrons_per_atom": 2.6, "centre_eV": -4.27, "lower_mark_eV": -8.1, "upper_mark_eV": -1.1}, "Al 3p": {"electrons_per_atom": 2.0, "centre_eV": -4.28, "lower_mark_eV": -8.8, "upper_mark_eV": -1.0}}, "states_at_the_fermi_level_per_eV_per_atom": 0.2, "mean_states_per_eV_per_atom_in_ranges_from_the_fermi_level": {"−1.5 to 0 eV": 0.25, "−0.3 to 0 eV": 0.22, "0 to 0.3 eV": 0.26, "0 to 1.5 eV": 0.34}, "shares_at_the_fermi_level_percent": {"Al 3p": 52, "Pd 4d": 13, "Ga 4p": 13, "Ga 4s": 2, "the rest": 20}, "states_at_the_fermi_level_per_eV_per_atom_of_its_element": {"Pd 4d": 0.12, "Ga 4s": 0.027, "Ga 4p": 0.17, "Al 3p": 0.17}}, "structure": {"cell": {"a": 8.425, "b": 12.241, "c": 4.223}, "sites": [["Pd", "2a", 0, 0, 0], ["Pd", "4h", 0.2489, 0, 0.5], ["Ga", "4i", 0, 0.2548, 0], ["Al", "4j", 0, 0.1288, 0.5], ["Al", "4j", 0, 0.3832, 0.5], ["Al", "8p", 0.2443, 0.3777, 0]], "relaxed_in": "r²SCAN", "starting_structure": "a calculated one from the Alexandria database"}, "ground_state": {"method": "r²SCAN", "program": "our DFT code", "energy_above_hull_meV_per_atom": 88, "magnetic_order": "none"}, "notes_on_the_results": {"notes": ["Within 1.5 eV of the Fermi level the density of states, per eV and atom and averaged over about 0.1 eV, is highest (0.40) at +1.05 eV. Within 1.5 eV of the Fermi level it is lowest (0.20) at −0.05 eV."]}, "run_times": {"this_property": ["Our DFT code, r²SCAN single point with density of states (13 atoms, 225 k-points, 1,600-point k-mesh for the density of states): 27 s on 16 vCPUs (AMD EPYC)."]}}